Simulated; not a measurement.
{"formula": "La3Sn4", "space_group": "Cmcm", "property": "electron–phonon coupling and superconductivity", "method": {"name": "An attempt at harmonic phonons and their coupling to the electrons by linear response in r²SCAN, without spin–orbit coupling", "program": "dft", "known_error": "In our tests, several metals that have been made had an imaginary phonon in PBEsol, and of the 48 that didn't, three had one in r²SCAN."}, "structure": {"cell": {"a": 4.578, "b": 11.982, "c": 15.995}, "sites": [["La", "4c", 0, 0.0447, 0.25], ["La", "8f", 0, 0.3288, 0.097], ["Sn", "4a", 0, 0, 0], ["Sn", "4c", 0, 0.7737, 0.25], ["Sn", "8f", 0, 0.3829, 0.6077]], "relaxed_in": "r²SCAN", "starting_structure": "a calculated one from the Materials Project"}, "values": {"electron_phonon_coupling_lambda": null, "superconducting_temperature_K": null}, "ground_state": {"method": "r²SCAN", "program": "dft", "energy_above_hull_meV_per_atom": 0, "magnetic_order": "none"}, "notes_on_the_results": {"notes": ["No value is given. Its phonons are real at the calculated wavevectors but come out imaginary between them, as they do in a crystal that is nearly unstable, or on a mesh that is too coarse. One such is 1.2i meV, which may be a real instability or the interpolation's fault. There were 2 runs, in which the phonons' mesh, the k-points and the Fermi surface's mesh stood for supercells of the following widths. At 12, 36 and 96 Å, some phonons came out imaginary between the calculated wavevectors. At 14, 27 and 110 Å, the same happened. No larger mesh was tried, by our limits on a calculation's memory and time."]}, "run_times": {"this_property": ["r²SCAN single point (14 atoms, 24 k-points): 12 s on 4 vCPUs (Intel Xeon).", "r²SCAN single point (14 atoms, 216 k-points): 21 s on 16 vCPUs (Intel Xeon).", "r²SCAN relaxation (14 atoms, 96 k-points, 2 steps): 15 s on 16 vCPUs (Intel Xeon).", "r²SCAN DFPT electron–phonon coupling with its ground state, Boltzmann resistivity and Eliashberg equations, completed despite an imaginary phonon, 2 runs (14 atoms): 56 min (72 k-points, 9-point q-mesh, 4,608-point fine k- and q-mesh) and 2.5 h (135 k-points, 5-point q-mesh, 2,560-point fine k- and q-mesh) on 60 vCPUs (Intel Xeon).", "Together these used 206 vCPU-hours."]}}